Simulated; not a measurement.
{"formula": "Cs3Pb2CuF9", "space_group": "C2/m", "property": "effective masses", "method": {"name": "r²SCAN without spin–orbit coupling or phonons, as the bare bands' conductivity masses, averaged over each edge's carriers at 300 K", "program": "The DFT code and BoltzTraP2 26.3.1"}, "notes": ["A carrier's mass is the harmonic mean over directions.", "The distance to the next band is the least at one k-point, among the states within 0.1 eV of the edge.", "Spin–orbit coupling on its heavy atoms can change the masses markedly.", "The moments are held in their order, which a real crystal may have lost at 300 K. Another order, even of nearly the same energy, can halve or double a heavy mass.", "Values are capped at 50 mₑ. A heavier mass is only rough, and the interpolation's noise can make it far too light.", "The remaining notes are on the crystal's structure and ground state.", "r²SCAN can choose the wrong magnetic order, or give one to a crystal that really has none."], "caution": "Some of these results are doubtful; see the notes after them.", "values": {"electron_mass_mₑ": 5.5, "electron_masses_by_direction_mₑ": {"at 3° from [101]": 2.8, "along b": 6.2, "at 16° from [10−1]": 42}, "electron_density_of_states_mass_mₑ": 5.3, "effective_density_of_conduction_states_at_300_K_per_cm3": 3e+20, "distance_to_the_next_conduction_band_of_its_spin_eV": 2.5, "hole_mass_mₑ": 6.0, "hole_masses_by_direction_mₑ": {"along b": 2.3, "at 10° from c": 16, "at 10° from the normal to the bc plane": "over 50"}, "hole_density_of_states_mass_mₑ": 6.9, "effective_density_of_valence_states_at_300_K_per_cm3": 4.6e+20, "distance_to_the_next_valence_band_of_its_spin_eV": 0.53}, "structure": {"cell": {"a": 11.178, "b": 6.535, "c": 7.977, "beta": 91.45}, "sites": [["Cs", "2a", 0, 0, 0], ["Cs", "4i", 0.3341, 0, 0.3382], ["Pb", "4i", 0.3325, 0, 0.8127], ["Cu", "2c", 0, 0, 0.5], ["F", "2b", 0, 0.5, 0], ["F", "4e", 0.25, 0.25, 0], ["F", "4i", 0.1422, 0, 0.6334], ["F", "8j", 0.0728, 0.2314, 0.3433]], "relaxed_in": "r²SCAN", "starting_structure": "a calculated one from the Alexandria database"}, "ground_state": {"method": "r²SCAN", "program": "dft", "energy_above_hull_meV_per_atom": 21, "magnetic_order": "antiferromagnetic"}, "notes_on_the_results": {"notes": ["Holes: 2.32 mₑ along b, 16.2 at 10° from c and 86 at 10° from the normal to the bc plane, with a harmonic mean of 5.95. Their density-of-states mass, with all bands and valleys, is 6.94 mₑ. At the edge's own wavevector, the next band of its spin lies 0.53 eV lower. Among the states within 0.1 eV of the edge, that vertical distance is no smaller.", "The gap of these bands, 1.03 eV, is well under HSE06's, 3.65, but HSE06 can overstate the gaps of such compounds, so either may be the nearer.", "The magnetic cell is twice as large as the crystal's primitive cell. That folds the bands, so the next band can be the same one, brought from another wavevector.", "The remaining notes are on the crystal's structure and ground state.", "The crystal's relaxation began in space group P-3m1 with 15 atoms in the primitive cell, and didn't keep that symmetry.", "Without a U, the gap in r²SCAN of a compound with moments on an open d shell can be several times too narrow."], "on_the_method": {"known_error": "We have no test on magnets or on bands as narrow as its electrons' and holes', whose masses depend strongly on the functional, and whose real carriers often hop as small polarons."}}, "run_times": {"this_property": ["r²SCAN single point with band energies, 6 runs (30 atoms, 72 k-points, spin-polarised): from 24 s (bands at 1 k-point) to 4.7 min (bands at 320 k-points) on 16 vCPUs (Intel Xeon), summing to 12 min.", "BoltzTraP2, band interpolation and Boltzmann transport (30 atoms, 4 bands, 311 irreducible k-points): 2 s on 4 vCPUs (Intel Xeon).", "Together these used 3.3 vCPU-hours."]}}